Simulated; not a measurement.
{"formula": "TmVO3", "space_group": "Pnma", "property": "electronic permittivity and Born charges", "method": {"name": "HSE06 perturbation theory, with the ions held, on the structure from r²SCAN+U (U = 1 eV on V), in its magnetic order", "program": "our DFT code", "known_error": "In our tests of HSE06 on 15 magnetic insulators, beside four in which it gave no value or didn't finish, the electronic permittivity was typically 6% from the measured one, and no crystal's mean error was much over 10%, except in two compounds of Eu, whose values were 20 and 51% too high, but no tested crystal had 4f in the core."}, "notes": ["The indices and the reflectance, at normal incidence, hold well below the gap and above the vibrations, and the polarisability is by Clausius and Mossotti's relation. A single permittivity is a mean over directions, and the single index and the reflectance follow from the mean electronic permittivity. The principal indices are listed lowest first, and the birefringence is their spread.", "Tensors have x along a and y in the plane of a and b, and a Born tensor is that of the atom at its site's listed position, with a row for each direction of the field. An element's sites are numbered in the structure's order.", "The structure's stability wasn't tested in HSE06.", "The remaining notes are on the crystal's structure and ground state.", "Tm is calculated as trivalent, with its 4f electrons held in the core, so their moment and levels are left out. Its PAW file is pslibrary's, regenerated with an added f projector that was set by agreement with VASP.", "Tm's empty 4f level may really lie below the conduction band, and narrow the gap.", "In our tests on oxides, the gap in r²SCAN with a U missed measured ones by 0.5 eV on average, and was about as often too wide as too narrow.", "r²SCAN+U can choose the wrong magnetic order, or give one to a crystal that really has none."], "caution": "Some of these results are doubtful; see the notes after them.", "structure": {"cell": {"a": 5.566, "b": 7.488, "c": 5.223}, "sites": [["Tm", "4c", 0.0742, 0.25, 0.4745], ["V", "4a", 0, 0, 0], ["O", "4c", 0.4556, 0.25, 0.6237], ["O", "8d", 0.1991, 0.5622, 0.6826]], "relaxed_in": "r²SCAN+U (U = 1 eV on V)", "starting_structure": "a calculated one from the Materials Project"}, "values": {"electronic_permittivity": 4.64, "refractive_index": 2.15, "principal_refractive_indices": [2.127, 2.138, 2.193], "birefringence": 0.067, "reflectance_below_the_gap": 0.134, "electronic_polarisability_Å3_per_formula_unit": 7.12, "electronic_permittivity_tensor": [[4.81, 0, 0], [0, 4.57, 0], [0, 0, 4.52]], "born_charges_e": [{"site": "Tm", "mean": 3.9, "tensor": [[4.08, 0, 0.27], [0, 3.66, 0], [0.07, 0, 3.95]]}, {"site": "V", "mean": 3.59, "tensor": [[3.87, 0.15, 0.3], [0.05, 3.69, -0.39], [0.57, 0.06, 3.21]]}, {"site": "O1", "mean": -2.52, "tensor": [[-1.98, 0, -0.31], [0, -3.34, 0], [-0.23, 0, -2.23]]}, {"site": "O2", "mean": -2.48, "tensor": [[-2.98, 0.27, 0.53], [0.26, -2.0, -0.01], [0.65, -0.11, -2.46]]}]}, "ground_state": {"method": "r²SCAN+U", "program": "our DFT code", "energy_above_hull_meV_per_atom": 0, "magnetic_order_without_4f_moments": "antiferromagnetic"}, "notes_on_the_results": {"notes": ["Where the gap without exact exchange is narrow or closed, as it is here, HSE06's electronic permittivity can be far off."]}, "run_times": {"this_property": ["Our DFT code, HSE06 single point (20 atoms, 36 k-points, spin-polarised): 6.9 min on 16 vCPUs (AMD EPYC).", "Our DFT code, HSE06 DFPT permittivity and Born charges with their ground state (20 atoms, 36 k-points, spin-polarised): 22 min on 32 vCPUs (AMD EPYC).", "Together these used 14 vCPU-hours."]}}